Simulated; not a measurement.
{"material": "amorphous Be₂Y₂O₅ on GaN", "family": "amorphous insulators on GaN and silicon carbide", "design": {"channel": "GaN", "host": "Be", "guest": "Y", "share": 0.5, "nitrogen": 0}, "what": "one periodic stack of amorphous Be₂Y₂O₅ and GaN(0001), with two interfaces", "formula": "Be28Ga120Y28H18N120O79", "method": "Quenched from the melt with the learned potential PET-MAD, and partly relaxed in r²SCAN with the channel's inner planes held. The barriers use this stack's line-up, HSE06 edges for the channel, and dielectric-dependent PBE0 edges for the vibrating glass. The channel is two mirrored halves, whose backs are capped with hydrogen and face each other across a gap.", "check_against_measurements": {"summary": "Barriers for holes were compared with 18 photoemission values from three groups, mostly of simple oxides on GaN. A change of insulator within one group's values was 0.63 eV off, against 1.03 eV for predicting no change, but among the metal oxides alone it was hardly better than predicting no change. Barriers for electrons failed the same check (1.6 eV off, no better than no change), and oxynitrides, the interface's own dipole and the other properties are unchecked.", "properties": {"barrier for holes": {"bar": "missed, with an error in a change of 0.63 eV, where 0.5 was allowed and predicting no change gives 1.03", "least_change_taken_as_resolved": "0.65 eV"}}, "failed": {"barrier for electrons": "an error in a change of 1.63 eV, against a bar of 0.50 and 1.60 for predicting no change"}}, "known_limit": "Against 12 measured cases on GaN and SiC, ten of this method's conduction edges were within about 0.8 eV, as often high as low. MgO's was about 3 eV too low, and that of an oxide of Al and Ti 1.5 eV too high. So a change in the barrier for electrons between insulators was no better than predicting none.", "caveats": ["By our own rule, a cell is partly crystallised if its cations' strongest Bragg peak is over half a perfect crystal's. Glassy ones have 0.15 to 0.4 of it, and some lie between.", "The hybrid's gaps of these glasses can miss those of real films by about 2 eV either way. Silica's is 9.9 eV against a measured 8.9 (Afanas'ev and Stesmans, 2000), and MgO's barriers on GaN are 2.3 eV for holes and 0.1 for electrons, against a measured 1.2 and 2.8 (Supardan and colleagues, 2019)."], "quench_ps": 13.8, "partly_crystallised": false, "strongest_bragg_peak_of_the_cations": 0.146, "barriers_ev": {"electrons": 1.986, "holes": 1.438}, "r2scan_gap_at_one_k_point_ev": 1.986, "largest_force_left_ev_angstrom": 0.062, "structure_from_learned_potential": {"lattice_angstrom": [[9.567, 5.524, 0.0], [-9.567, 5.524, 0.0], [0.0, 0.0, 45.886]], "sites_fractional": [["Ga", 0.0037, 0.5051, 0.6089], ["Ga", 0.1728, 0.8364, 0.6103], ["Ga", 0.0021, 0.0037, 0.6116], ["Ga", 0.1669, 0.3345, 0.6092], ["Ga", 0.3337, 0.6655, 0.6075], ["Ga", 0.3298, 0.1701, 0.6136], ["Ga", 0.5022, 0.5047, 0.6093], ["Ga", 0.6731, 0.8387, 0.6132], ["Ga", 0.5039, 0.0093, 0.6103], ["Ga", 0.6679, 0.3342, 0.6122], ["Ga", 0.8331, 0.6693, 0.6108], ["Ga", 0.8381, 0.1726, 0.6146], ["N", 0.1696, 0.6707, 0.5951], ["N", 0.3351, 0.0068, 0.5978], ["N", 0.1673, 0.1678, 0.5967], ["N", 0.335, 0.5003, 0.5956], ["N", 0.5028, 0.8377, 0.5986], ["N", 0.4999, 0.3334, 0.5986], ["N", 0.6695, 0.6732, 0.5966], ["N", 0.8363, 0.006, 0.5983], ["N", 0.6734, 0.1714, 0.5975], ["N", 0.8327, 0.5017, 0.5977], ["N", 0.0032, 0.8357, 0.5982], ["N", 0.0004, 0.336, 0.5971], ["Ga", 0.1667, 0.6673, 0.5535], ["Ga", 0.3335, 0.0014, 0.555], ["Ga", 0.167, 0.1662, 0.5547], ["Ga", 0.3334, 0.4994, 0.5537], ["Ga", 0.5016, 0.8346, 0.5552], ["Ga", 0.4996, 0.3323, 0.5555], ["Ga", 0.6673, 0.6683, 0.5546], ["Ga", 0.8337, 0.0013, 0.5557], ["Ga", 0.6688, 0.1678, 0.5551], ["Ga", 0.8325, 0.4999, 0.5549], ["Ga", 0.0003, 0.8339, 0.5552], ["Ga", 0.9992, 0.3325, 0.5548], ["N", 0.0, 0.5, 0.5409], ["N", 0.1667, 0.8333, 0.5409], ["N", 0.0, 0.0, 0.5409], ["N", 0.1667, 0.3333, 0.5409], ["N", 0.3333, 0.6667, 0.5409], ["N", 0.3333, 0.1667, 0.5409], ["N", 0.5, 0.5, 0.5409], ["N", 0.6667, 0.8333, 0.5409], ["N", 0.5, 0.0, 0.5409], ["N", 0.6667, 0.3333, 0.5409], ["N", 0.8333, 0.6667, 0.5409], ["N", 0.8333, 0.1667, 0.5409], ["Ga", 0.0, 0.5, 0.4983], ["Ga", 0.1667, 0.8333, 0.4983], ["Ga", 0.0, 0.0, 0.4983], ["Ga", 0.1667, 0.3333, 0.4983], ["Ga", 0.3333, 0.6667, 0.4983], ["Ga", 0.3333, 0.1667, 0.4983], ["Ga", 0.5, 0.5, 0.4983], ["Ga", 0.6667, 0.8333, 0.4983], ["Ga", 0.5, 0.0, 0.4983], ["Ga", 0.6667, 0.3333, 0.4983], ["Ga", 0.8333, 0.6667, 0.4983], ["Ga", 0.8333, 0.1667, 0.4983], ["N", 0.1667, 0.6667, 0.4843], ["N", 0.3333, 1.0, 0.4843], ["N", 0.1667, 0.1667, 0.4843], ["N", 0.3333, 0.5, 0.4843], ["N", 0.5, 0.8333, 0.4843], ["N", 0.5, 0.3333, 0.4843], ["N", 0.6667, 0.6667, 0.4843], ["N", 0.8333, 1.0, 0.4843], ["N", 0.6667, 0.1667, 0.4843], ["N", 0.8333, 0.5, 0.4843], ["N", 0.0, 0.8333, 0.4843], ["N", 1.0, 0.3333, 0.4843], ["Ga", 0.1667, 0.6667, 0.4417], ["Ga", 0.3333, 1.0, 0.4417], ["Ga", 0.1667, 0.1667, 0.4417], ["Ga", 0.3333, 0.5, 0.4417], ["Ga", 0.5, 0.8333, 0.4417], ["Ga", 0.5, 0.3333, 0.4417], ["Ga", 0.6667, 0.6667, 0.4417], ["Ga", 0.8333, 1.0, 0.4417], ["Ga", 0.6667, 0.1667, 0.4417], ["Ga", 0.8333, 0.5, 0.4417], ["Ga", 0.0, 0.8333, 0.4417], ["Ga", 1.0, 0.3333, 0.4417], ["N", 0.0, 0.5, 0.4277], ["N", 0.1667, 0.8333, 0.4277], ["N", 0.0, 0.0, 0.4277], ["N", 0.1667, 0.3333, 0.4277], ["N", 0.3333, 0.6667, 0.4277], ["N", 0.3333, 0.1667, 0.4277], ["N", 0.5, 0.5, 0.4277], ["N", 0.6667, 0.8333, 0.4277], ["N", 0.5, 0.0, 0.4277], ["N", 0.6667, 0.3333, 0.4277], ["N", 0.8333, 0.6667, 0.4277], ["N", 0.8333, 0.1667, 0.4277], ["Ga", 0.0, 0.5, 0.3851], ["Ga", 0.1667, 0.8333, 0.3851], ["Ga", 0.0, 0.0, 0.3851], ["Ga", 0.1667, 0.3333, 0.3851], ["Ga", 0.3333, 0.6667, 0.3851], ["Ga", 0.3333, 0.1667, 0.3851], ["Ga", 0.5, 0.5, 0.3851], ["Ga", 0.6667, 0.8333, 0.3851], ["Ga", 0.5, 0.0, 0.3851], ["Ga", 0.6667, 0.3333, 0.3851], ["Ga", 0.8333, 0.6667, 0.3851], ["Ga", 0.8333, 0.1667, 0.3851], ["N", 0.1667, 0.6667, 0.3711], ["N", 0.3333, 1.0, 0.3711], ["N", 0.1667, 0.1667, 0.3711], ["N", 0.3333, 0.5, 0.3711], ["N", 0.5, 0.8333, 0.3711], ["N", 0.5, 0.3333, 0.3711], ["N", 0.6667, 0.6667, 0.3711], ["N", 0.8333, 1.0, 0.3711], ["N", 0.6667, 0.1667, 0.3711], ["N", 0.8333, 0.5, 0.3711], ["N", 0.0, 0.8333, 0.3711], ["N", 1.0, 0.3333, 0.3711], ["H", 0.3333, 1.0, 0.3489], ["H", 0.1667, 0.1667, 0.3489], ["H", 0.3333, 0.5, 0.3489], ["H", 0.5, 0.8333, 0.3489], ["H", 0.6667, 0.6667, 0.3489], ["H", 0.6667, 0.1667, 0.3489], ["H", 0.8333, 0.5, 0.3489], ["H", 0.0, 0.8333, 0.3489], ["H", 1.0, 0.3333, 0.3489], ["Ga", 0.0072, 0.499, 0.0034], ["Ga", 0.1711, 0.8325, 0.9986], ["Ga", 0.999, 0.9869, 0.0001], ["Ga", 0.1684, 0.3264, 0.9983], ["Ga", 0.3355, 0.6629, 0.9971], ["Ga", 0.3415, 0.17, 0.0003], ["Ga", 0.5101, 0.4969, 0.9975], ["Ga", 0.6698, 0.83, 0.9979], ["Ga", 0.5049, 0.0006, 0.9993], ["Ga", 0.6767, 0.3343, 0.0034], ["Ga", 0.8421, 0.6603, 0.0016], ["Ga", 0.8384, 0.1624, 0.0003], ["N", 0.1766, 0.6696, 0.0139], ["N", 0.3371, 0.9993, 0.0132], ["N", 0.1674, 0.1596, 0.0129], ["N", 0.3396, 0.4964, 0.011], ["N", 0.5025, 0.8301, 0.0123], ["N", 0.5076, 0.3356, 0.0149], ["N", 0.6724, 0.664, 0.0125], ["N", 0.8348, 0.993, 0.0138], ["N", 0.6715, 0.1635, 0.0144], ["N", 0.8403, 0.4983, 0.017], ["N", 0.0054, 0.8276, 0.015], ["N", 0.006, 0.3292, 0.0144], ["Ga", 0.169, 0.6684, 0.0564], ["Ga", 0.3336, 0.9997, 0.056], ["Ga", 0.1666, 0.1657, 0.0559], ["Ga", 0.3343, 0.4997, 0.0552], ["Ga", 0.5002, 0.8326, 0.0555], ["Ga", 0.5007, 0.3343, 0.0569], ["Ga", 0.667, 0.6663, 0.0558], ["Ga", 0.8332, 0.9985, 0.0563], ["Ga", 0.6671, 0.1656, 0.0568], ["Ga", 0.8341, 0.5003, 0.0582], ["Ga", 0.0012, 0.8328, 0.0569], ["Ga", 0.0008, 0.3322, 0.0567], ["N", 0.0, 0.5, 0.0705], ["N", 0.1667, 0.8333, 0.0705], ["N", 0.0, 0.0, 0.0705], ["N", 0.1667, 0.3333, 0.0705], ["N", 0.3333, 0.6667, 0.0705], ["N", 0.3333, 0.1667, 0.0705], ["N", 0.5, 0.5, 0.0705], ["N", 0.6667, 0.8333, 0.0705], ["N", 0.5, 0.0, 0.0705], ["N", 0.6667, 0.3333, 0.0705], ["N", 0.8333, 0.6667, 0.0705], ["N", 0.8333, 0.1667, 0.0705], ["Ga", 0.0, 0.5, 0.1132], ["Ga", 0.1667, 0.8333, 0.1132], ["Ga", 0.0, 0.0, 0.1132], ["Ga", 0.1667, 0.3333, 0.1132], ["Ga", 0.3333, 0.6667, 0.1132], ["Ga", 0.3333, 0.1667, 0.1132], ["Ga", 0.5, 0.5, 0.1132], ["Ga", 0.6667, 0.8333, 0.1132], ["Ga", 0.5, 0.0, 0.1132], ["Ga", 0.6667, 0.3333, 0.1132], ["Ga", 0.8333, 0.6667, 0.1132], ["Ga", 0.8333, 0.1667, 0.1132], ["N", 0.1667, 0.6667, 0.1272], ["N", 0.3333, 1.0, 0.1272], ["N", 0.1667, 0.1667, 0.1272], ["N", 0.3333, 0.5, 0.1272], ["N", 0.5, 0.8333, 0.1272], ["N", 0.5, 0.3333, 0.1272], ["N", 0.6667, 0.6667, 0.1272], ["N", 0.8333, 1.0, 0.1272], ["N", 0.6667, 0.1667, 0.1272], ["N", 0.8333, 0.5, 0.1272], ["N", 0.0, 0.8333, 0.1272], ["N", 1.0, 0.3333, 0.1272], ["Ga", 0.1667, 0.6667, 0.1698], ["Ga", 0.3333, 1.0, 0.1698], ["Ga", 0.1667, 0.1667, 0.1698], ["Ga", 0.3333, 0.5, 0.1698], ["Ga", 0.5, 0.8333, 0.1698], ["Ga", 0.5, 0.3333, 0.1698], ["Ga", 0.6667, 0.6667, 0.1698], ["Ga", 0.8333, 1.0, 0.1698], ["Ga", 0.6667, 0.1667, 0.1698], ["Ga", 0.8333, 0.5, 0.1698], ["Ga", 0.0, 0.8333, 0.1698], ["Ga", 1.0, 0.3333, 0.1698], ["N", 0.0, 0.5, 0.1838], ["N", 0.1667, 0.8333, 0.1838], ["N", 0.0, 0.0, 0.1838], ["N", 0.1667, 0.3333, 0.1838], ["N", 0.3333, 0.6667, 0.1838], ["N", 0.3333, 0.1667, 0.1838], ["N", 0.5, 0.5, 0.1838], ["N", 0.6667, 0.8333, 0.1838], ["N", 0.5, 0.0, 0.1838], ["N", 0.6667, 0.3333, 0.1838], ["N", 0.8333, 0.6667, 0.1838], ["N", 0.8333, 0.1667, 0.1838], ["Ga", 0.0, 0.5, 0.2264], ["Ga", 0.1667, 0.8333, 0.2264], ["Ga", 0.0, 0.0, 0.2264], ["Ga", 0.1667, 0.3333, 0.2264], ["Ga", 0.3333, 0.6667, 0.2264], ["Ga", 0.3333, 0.1667, 0.2264], ["Ga", 0.5, 0.5, 0.2264], ["Ga", 0.6667, 0.8333, 0.2264], ["Ga", 0.5, 0.0, 0.2264], ["Ga", 0.6667, 0.3333, 0.2264], ["Ga", 0.8333, 0.6667, 0.2264], ["Ga", 0.8333, 0.1667, 0.2264], ["N", 0.1667, 0.6667, 0.2404], ["N", 0.3333, 1.0, 0.2404], ["N", 0.1667, 0.1667, 0.2404], ["N", 0.3333, 0.5, 0.2404], ["N", 0.5, 0.8333, 0.2404], ["N", 0.5, 0.3333, 0.2404], ["N", 0.6667, 0.6667, 0.2404], ["N", 0.8333, 1.0, 0.2404], ["N", 0.6667, 0.1667, 0.2404], ["N", 0.8333, 0.5, 0.2404], ["N", 0.0, 0.8333, 0.2404], ["N", 1.0, 0.3333, 0.2404], ["H", 0.3333, 1.0, 0.2626], ["H", 0.1667, 0.1667, 0.2626], ["H", 0.3333, 0.5, 0.2626], ["H", 0.5, 0.8333, 0.2626], ["H", 0.6667, 0.6667, 0.2626], ["H", 0.6667, 0.1667, 0.2626], ["H", 0.8333, 0.5, 0.2626], ["H", 0.0, 0.8333, 0.2626], ["H", 1.0, 0.3333, 0.2626], ["Y", 0.7254, 0.6832, 0.9335], ["Be", 0.9025, 0.362, 0.7365], ["O", 0.916, 0.0069, 0.8144], ["Y", 0.9421, 0.7506, 0.7475], ["O", 0.1828, 0.8091, 0.6505], ["O", 0.8597, 0.1973, 0.655], ["Be", 0.1699, 0.6546, 0.8473], ["Be", 0.3093, 0.5996, 0.7126], ["O", 0.5696, 0.8562, 0.8425], ["O", 0.536, 0.4859, 0.9545], ["O", 0.8642, 0.2177, 0.8413], ["O", 0.462, 0.2064, 0.7506], ["O", 0.8997, 0.2175, 0.7434], ["Y", 0.1348, 0.3135, 0.7356], ["Be", 0.2926, 0.8662, 0.8131], ["O", 0.1675, 0.3048, 0.9579], ["Be", 0.264, 0.4867, 0.6612], ["Y", 0.1313, 0.6416, 0.9298], ["O", 0.1685, 0.1763, 0.8447], ["O", 0.1118, 0.3445, 0.7871], ["O", 0.2881, 0.552, 0.7439], ["Be", 0.872, 0.8492, 0.8108], ["Be", 0.5598, 0.1763, 0.6661], ["O", 0.1477, 0.7211, 0.7444], ["O", 0.1577, 0.8416, 0.9575], ["O", 0.7276, 0.2616, 0.7845], ["O", 0.9474, 0.821, 0.8552], ["O", 0.0377, 0.4495, 0.7135], ["O", 0.8417, 0.1461, 0.9608], ["Y", 0.8712, 0.3868, 0.6778], ["O", 0.7195, 0.6111, 0.7565], ["O", 0.5948, 0.0245, 0.9037], ["Y", 0.5037, 0.8624, 0.6741], ["O", 0.255, 0.5618, 0.8499], ["Be", 0.007, 0.821, 0.948], ["O", 0.0652, 0.637, 0.8745], ["Be", 0.0363, 0.5852, 0.7262], ["O", 0.3006, 0.6379, 0.6479], ["O", 0.7164, 0.7196, 0.8122], ["O", 0.6133, 0.5499, 0.6949], ["Be", 0.3852, 0.5106, 0.7609], ["O", 0.4533, 0.6524, 0.8967], ["Be", 0.2445, 0.1802, 0.8792], ["O", 0.5235, 0.5364, 0.6484], ["Y", 0.8787, 0.1732, 0.7939], ["O", 0.4126, 0.5697, 0.7918], ["O", 0.1025, 0.174, 0.6973], ["Y", 0.3338, 0.4484, 0.9295], ["Be", 0.3534, 0.9272, 0.7722], ["O", 0.557, 0.2625, 0.9199], ["Y", 0.167, 0.5742, 0.7823], ["O", 0.2338, 0.023, 0.7061], ["O", 0.1658, 0.1282, 0.7514], ["O", 0.3399, 0.5106, 0.6906], ["Y", 0.5621, 0.3521, 0.8777], ["O", 0.7873, 0.3944, 0.8588], ["Y", 0.6124, 0.7, 0.8624], ["Be", 0.7446, 0.2523, 0.8446], ["Be", 0.3005, 0.5793, 0.8822], ["Be", 0.3871, 0.0869, 0.725], ["O", 0.102, 0.0762, 0.8969], ["O", 0.1848, 0.3371, 0.6491], ["Be", 0.4742, 0.5155, 0.6809], ["O", 0.5119, 0.4208, 0.8367], ["O", 0.755, 0.3276, 0.7202], ["Y", 0.9378, 0.0622, 0.8641], ["Y", 0.8909, 0.6044, 0.8401], ["O", 0.1852, 0.4981, 0.905], ["Be", 0.1556, 0.1848, 0.6639], ["Be", 0.2858, 0.8056, 0.7278], ["Y", 0.0147, 0.8147, 0.6767], ["O", 0.8659, 0.6514, 0.9609], ["O", 0.065, 0.6009, 0.8194], ["Be", 0.6724, 0.596, 0.6639], ["O", 0.9414, 0.4877, 0.7604], ["Y", 0.5002, 0.8345, 0.9314], ["O", 0.5081, 0.0337, 0.6503], ["Be", 0.8175, 0.4216, 0.7822], ["Y", 0.7331, 0.2076, 0.9304], ["Y", 0.5349, 0.2694, 0.8049], ["Y", 0.6529, 0.1084, 0.7413], ["Be", 0.8688, 0.7768, 0.8864], ["O", 0.2666, 0.8298, 0.8446], ["O", 0.6694, 0.3187, 0.6525], ["O", 0.8793, 0.4376, 0.9183], ["O", 0.3392, 0.0907, 0.8801], ["Y", 0.1446, 0.879, 0.8802], ["O", 0.6633, 0.9928, 0.7037], ["Y", 0.9768, 0.3992, 0.8803], ["O", 0.6497, 0.8023, 0.9574], ["O", 0.6805, 0.9894, 0.7752], ["Y", 0.4776, 0.9718, 0.8649], ["O", 0.3073, 0.8426, 0.9076], ["Be", 0.7152, 0.6074, 0.7901], ["O", 0.3228, 0.7387, 0.7029], ["O", 0.9744, 0.9389, 0.9603], ["Y", 0.1419, 0.0599, 0.8004], ["O", 0.5116, 0.0098, 0.9589], ["O", 0.5814, 0.1719, 0.8416], ["O", 0.2948, 0.1676, 0.6539], ["O", 0.0168, 0.0176, 0.6519], ["O", 0.3519, 0.8036, 0.7899], ["O", 0.3926, 0.3937, 0.7441], ["O", 0.9605, 0.9084, 0.7143], ["O", 0.8207, 0.6729, 0.6512], ["Y", 0.0017, 0.1231, 0.9355], ["O", 0.9504, 0.6342, 0.7062], ["Y", 0.8611, 0.0324, 0.6836], ["Be", 0.3387, 0.2451, 0.7594], ["O", 0.3236, 0.6536, 0.956], ["Be", 0.1162, 0.0568, 0.7187], ["O", 0.0295, 0.5354, 0.6488], ["O", 0.7161, 0.5978, 0.8858], ["O", 0.3969, 0.9552, 0.7397], ["O", 0.9785, 0.8286, 0.792], ["O", 0.3371, 0.26, 0.7939], ["Be", 0.8564, 0.4839, 0.9509], ["Be", 0.1741, 0.6649, 0.6542], ["Be", 0.3319, 0.1159, 0.6816], ["O", 0.7809, 0.8556, 0.8906], ["Y", 0.3048, 0.3945, 0.8261], ["O", 0.3103, 0.9964, 0.7964], ["O", 0.7496, 0.4922, 0.8005], ["O", 0.9984, 0.51, 0.9647], ["O", 0.4807, 0.1674, 0.6946], ["O", 0.3505, 0.3401, 0.8906], ["Be", 0.546, 0.3316, 0.9501], ["O", 0.3898, 0.209, 0.9618], ["O", 0.7009, 0.3624, 0.9634], ["Y", 0.5566, 0.8001, 0.7978], ["Y", 0.3732, 0.0533, 0.9305], ["Y", 0.6087, 0.4187, 0.7292], ["O", 0.9662, 0.7843, 0.9135], ["O", 0.9133, 0.1928, 0.9001], ["O", 0.6826, 0.8619, 0.6532]]}, "structure_after_r2scan": {"lattice_angstrom": [[9.567, 5.524, 0.0], [-9.567, 5.524, 0.0], [0.0, 0.0, 45.886]], "sites_fractional": [["Ga", 0.9998, 0.5033, 0.6092], ["Ga", 0.1693, 0.8362, 0.6104], ["Ga", 0.9978, 0.0039, 0.6116], ["Ga", 0.164, 0.3343, 0.6098], ["Ga", 0.3301, 0.6651, 0.6075], ["Ga", 0.3252, 0.1693, 0.614], ["Ga", 0.4993, 0.5043, 0.6096], ["Ga", 0.6689, 0.838, 0.6133], ["Ga", 0.5002, 0.0088, 0.6105], ["Ga", 0.6627, 0.3325, 0.6125], ["Ga", 0.8294, 0.6682, 0.6109], ["Ga", 0.8342, 0.1727, 0.615], ["N", 0.1657, 0.6699, 0.5953], ["N", 0.3317, 0.0067, 0.5979], ["N", 0.1639, 0.1679, 0.5969], ["N", 0.332, 0.5, 0.5959], ["N", 0.4991, 0.8373, 0.5986], ["N", 0.4957, 0.3326, 0.5987], ["N", 0.6665, 0.6727, 0.5967], ["N", 0.8323, 0.0057, 0.5984], ["N", 0.6696, 0.1709, 0.5976], ["N", 0.829, 0.5003, 0.5979], ["N", 0.9997, 0.8356, 0.5984], ["N", 0.9977, 0.3351, 0.5973], ["Ga", 0.1662, 0.6671, 0.5536], ["Ga", 0.3331, 0.0015, 0.5551], ["Ga", 0.1667, 0.1665, 0.5548], ["Ga", 0.3331, 0.4993, 0.5539], ["Ga", 0.5012, 0.8346, 0.5552], ["Ga", 0.4991, 0.3322, 0.5556], ["Ga", 0.667, 0.6683, 0.5547], ["Ga", 0.8331, 0.0014, 0.5557], ["Ga", 0.6684, 0.1678, 0.5553], ["Ga", 0.832, 0.4997, 0.5551], ["Ga", 0.9999, 0.8339, 0.5553], ["Ga", 0.9989, 0.3324, 0.5549], ["N", 0.0, 0.5, 0.5409], ["N", 0.1667, 0.8333, 0.5409], ["N", 0.0, 0.0, 0.5409], ["N", 0.1667, 0.3333, 0.5409], ["N", 0.3333, 0.6667, 0.5409], ["N", 0.3333, 0.1667, 0.5409], ["N", 0.5, 0.5, 0.5409], ["N", 0.6667, 0.8333, 0.5409], ["N", 0.5, 0.0, 0.5409], ["N", 0.6667, 0.3333, 0.5409], ["N", 0.8333, 0.6667, 0.5409], ["N", 0.8333, 0.1667, 0.5409], ["Ga", 0.0, 0.5, 0.4983], ["Ga", 0.1667, 0.8333, 0.4983], ["Ga", 0.0, 0.0, 0.4983], ["Ga", 0.1667, 0.3333, 0.4983], ["Ga", 0.3333, 0.6667, 0.4983], ["Ga", 0.3333, 0.1667, 0.4983], ["Ga", 0.5, 0.5, 0.4983], ["Ga", 0.6667, 0.8333, 0.4983], ["Ga", 0.5, 0.0, 0.4983], ["Ga", 0.6667, 0.3333, 0.4983], ["Ga", 0.8333, 0.6667, 0.4983], ["Ga", 0.8333, 0.1667, 0.4983], ["N", 0.1667, 0.6667, 0.4843], ["N", 0.3333, 1.0, 0.4843], ["N", 0.1667, 0.1667, 0.4843], ["N", 0.3333, 0.5, 0.4843], ["N", 0.5, 0.8333, 0.4843], ["N", 0.5, 0.3333, 0.4843], ["N", 0.6667, 0.6667, 0.4843], ["N", 0.8333, 1.0, 0.4843], ["N", 0.6667, 0.1667, 0.4843], ["N", 0.8333, 0.5, 0.4843], ["N", 0.0, 0.8333, 0.4843], ["N", 1.0, 0.3333, 0.4843], ["Ga", 0.1667, 0.6667, 0.4417], ["Ga", 0.3333, 1.0, 0.4417], ["Ga", 0.1667, 0.1667, 0.4417], ["Ga", 0.3333, 0.5, 0.4417], ["Ga", 0.5, 0.8333, 0.4417], ["Ga", 0.5, 0.3333, 0.4417], ["Ga", 0.6667, 0.6667, 0.4417], ["Ga", 0.8333, 1.0, 0.4417], ["Ga", 0.6667, 0.1667, 0.4417], ["Ga", 0.8333, 0.5, 0.4417], ["Ga", 0.0, 0.8333, 0.4417], ["Ga", 1.0, 0.3333, 0.4417], ["N", 0.0, 0.5, 0.4277], ["N", 0.1667, 0.8333, 0.4277], ["N", 0.0, 0.0, 0.4277], ["N", 0.1667, 0.3333, 0.4277], ["N", 0.3333, 0.6667, 0.4277], ["N", 0.3333, 0.1667, 0.4277], ["N", 0.5, 0.5, 0.4277], ["N", 0.6667, 0.8333, 0.4277], ["N", 0.5, 0.0, 0.4277], ["N", 0.6667, 0.3333, 0.4277], ["N", 0.8333, 0.6667, 0.4277], ["N", 0.8333, 0.1667, 0.4277], ["Ga", 0.0, 0.5, 0.3851], ["Ga", 0.1667, 0.8333, 0.3851], ["Ga", 0.0, 0.0, 0.3851], ["Ga", 0.1667, 0.3333, 0.3851], ["Ga", 0.3333, 0.6667, 0.3851], ["Ga", 0.3333, 0.1667, 0.3851], ["Ga", 0.5, 0.5, 0.3851], ["Ga", 0.6667, 0.8333, 0.3851], ["Ga", 0.5, 0.0, 0.3851], ["Ga", 0.6667, 0.3333, 0.3851], ["Ga", 0.8333, 0.6667, 0.3851], ["Ga", 0.8333, 0.1667, 0.3851], ["N", 0.1667, 0.6667, 0.3711], ["N", 0.3333, 1.0, 0.3711], ["N", 0.1667, 0.1667, 0.3711], ["N", 0.3333, 0.5, 0.3711], ["N", 0.5, 0.8333, 0.3711], ["N", 0.5, 0.3333, 0.3711], ["N", 0.6667, 0.6667, 0.3711], ["N", 0.8333, 1.0, 0.3711], ["N", 0.6667, 0.1667, 0.3711], ["N", 0.8333, 0.5, 0.3711], ["N", 0.0, 0.8333, 0.3711], ["N", 1.0, 0.3333, 0.3711], ["H", 0.3333, 1.0, 0.3489], ["H", 0.1667, 0.1667, 0.3489], ["H", 0.3333, 0.5, 0.3489], ["H", 0.5, 0.8333, 0.3489], ["H", 0.6667, 0.6667, 0.3489], ["H", 0.6667, 0.1667, 0.3489], ["H", 0.8333, 0.5, 0.3489], ["H", 0.0, 0.8333, 0.3489], ["H", 1.0, 0.3333, 0.3489], ["Ga", 0.0033, 0.4992, 0.0039], ["Ga", 0.1664, 0.8324, 0.9985], ["Ga", 0.9967, 0.9888, 0.0004], ["Ga", 0.1639, 0.3255, 0.9992], ["Ga", 0.3319, 0.6636, 0.9974], ["Ga", 0.3378, 0.1691, 0.0009], ["Ga", 0.506, 0.4966, 0.998], ["Ga", 0.6665, 0.8297, 0.9978], ["Ga", 0.5009, 0.9997, 0.9994], ["Ga", 0.6724, 0.3341, 0.0035], ["Ga", 0.838, 0.6607, 0.0018], ["Ga", 0.8338, 0.1627, 0.0001], ["N", 0.1731, 0.6702, 0.014], ["N", 0.3334, 0.9982, 0.0134], ["N", 0.165, 0.1599, 0.0135], ["N", 0.336, 0.4964, 0.0113], ["N", 0.5, 0.8302, 0.0124], ["N", 0.5043, 0.3354, 0.0152], ["N", 0.6689, 0.6642, 0.0127], ["N", 0.8318, 0.9939, 0.0137], ["N", 0.6676, 0.1634, 0.0144], ["N", 0.8362, 0.4984, 0.0171], ["N", 0.0019, 0.8281, 0.0151], ["N", 0.0017, 0.329, 0.0145], ["Ga", 0.1688, 0.6687, 0.0564], ["Ga", 0.3331, 0.9993, 0.056], ["Ga", 0.1662, 0.1657, 0.0562], ["Ga", 0.334, 0.4999, 0.0552], ["Ga", 0.4999, 0.8327, 0.0554], ["Ga", 0.5004, 0.3343, 0.057], ["Ga", 0.6666, 0.6664, 0.0558], ["Ga", 0.8327, 0.9987, 0.0561], ["Ga", 0.6666, 0.1656, 0.0567], ["Ga", 0.8336, 0.5003, 0.0582], ["Ga", 0.0008, 0.8329, 0.0569], ["Ga", 0.0002, 0.3321, 0.0567], ["N", 0.0, 0.5, 0.0705], ["N", 0.1667, 0.8333, 0.0705], ["N", 0.0, 0.0, 0.0705], ["N", 0.1667, 0.3333, 0.0705], ["N", 0.3333, 0.6667, 0.0705], ["N", 0.3333, 0.1667, 0.0705], ["N", 0.5, 0.5, 0.0705], ["N", 0.6667, 0.8333, 0.0705], ["N", 0.5, 0.0, 0.0705], ["N", 0.6667, 0.3333, 0.0705], ["N", 0.8333, 0.6667, 0.0705], ["N", 0.8333, 0.1667, 0.0705], ["Ga", 0.0, 0.5, 0.1132], ["Ga", 0.1667, 0.8333, 0.1132], ["Ga", 0.0, 0.0, 0.1132], ["Ga", 0.1667, 0.3333, 0.1132], ["Ga", 0.3333, 0.6667, 0.1132], ["Ga", 0.3333, 0.1667, 0.1132], ["Ga", 0.5, 0.5, 0.1132], ["Ga", 0.6667, 0.8333, 0.1132], ["Ga", 0.5, 0.0, 0.1132], ["Ga", 0.6667, 0.3333, 0.1132], ["Ga", 0.8333, 0.6667, 0.1132], ["Ga", 0.8333, 0.1667, 0.1132], ["N", 0.1667, 0.6667, 0.1272], ["N", 0.3333, 1.0, 0.1272], ["N", 0.1667, 0.1667, 0.1272], ["N", 0.3333, 0.5, 0.1272], ["N", 0.5, 0.8333, 0.1272], ["N", 0.5, 0.3333, 0.1272], ["N", 0.6667, 0.6667, 0.1272], ["N", 0.8333, 1.0, 0.1272], ["N", 0.6667, 0.1667, 0.1272], ["N", 0.8333, 0.5, 0.1272], ["N", 0.0, 0.8333, 0.1272], ["N", 1.0, 0.3333, 0.1272], ["Ga", 0.1667, 0.6667, 0.1698], ["Ga", 0.3333, 1.0, 0.1698], ["Ga", 0.1667, 0.1667, 0.1698], ["Ga", 0.3333, 0.5, 0.1698], ["Ga", 0.5, 0.8333, 0.1698], ["Ga", 0.5, 0.3333, 0.1698], ["Ga", 0.6667, 0.6667, 0.1698], ["Ga", 0.8333, 1.0, 0.1698], ["Ga", 0.6667, 0.1667, 0.1698], ["Ga", 0.8333, 0.5, 0.1698], ["Ga", 0.0, 0.8333, 0.1698], ["Ga", 1.0, 0.3333, 0.1698], ["N", 0.0, 0.5, 0.1838], ["N", 0.1667, 0.8333, 0.1838], ["N", 0.0, 0.0, 0.1838], ["N", 0.1667, 0.3333, 0.1838], ["N", 0.3333, 0.6667, 0.1838], ["N", 0.3333, 0.1667, 0.1838], ["N", 0.5, 0.5, 0.1838], ["N", 0.6667, 0.8333, 0.1838], ["N", 0.5, 0.0, 0.1838], ["N", 0.6667, 0.3333, 0.1838], ["N", 0.8333, 0.6667, 0.1838], ["N", 0.8333, 0.1667, 0.1838], ["Ga", 0.0, 0.5, 0.2264], ["Ga", 0.1667, 0.8333, 0.2264], ["Ga", 0.0, 0.0, 0.2264], ["Ga", 0.1667, 0.3333, 0.2264], ["Ga", 0.3333, 0.6667, 0.2264], ["Ga", 0.3333, 0.1667, 0.2264], ["Ga", 0.5, 0.5, 0.2264], ["Ga", 0.6667, 0.8333, 0.2264], ["Ga", 0.5, 0.0, 0.2264], ["Ga", 0.6667, 0.3333, 0.2264], ["Ga", 0.8333, 0.6667, 0.2264], ["Ga", 0.8333, 0.1667, 0.2264], ["N", 0.1667, 0.6667, 0.2404], ["N", 0.3333, 1.0, 0.2404], ["N", 0.1667, 0.1667, 0.2404], ["N", 0.3333, 0.5, 0.2404], ["N", 0.5, 0.8333, 0.2404], ["N", 0.5, 0.3333, 0.2404], ["N", 0.6667, 0.6667, 0.2404], ["N", 0.8333, 1.0, 0.2404], ["N", 0.6667, 0.1667, 0.2404], ["N", 0.8333, 0.5, 0.2404], ["N", 0.0, 0.8333, 0.2404], ["N", 1.0, 0.3333, 0.2404], ["H", 0.3333, 1.0, 0.2626], ["H", 0.1667, 0.1667, 0.2626], ["H", 0.3333, 0.5, 0.2626], ["H", 0.5, 0.8333, 0.2626], ["H", 0.6667, 0.6667, 0.2626], ["H", 0.6667, 0.1667, 0.2626], ["H", 0.8333, 0.5, 0.2626], ["H", 0.0, 0.8333, 0.2626], ["H", 1.0, 0.3333, 0.2626], ["Y", 0.7144, 0.6773, 0.933], ["Be", 0.8793, 0.3665, 0.7379], ["O", 0.8928, 0.0023, 0.8137], ["Y", 0.9169, 0.736, 0.7469], ["O", 0.1747, 0.8079, 0.6506], ["O", 0.8483, 0.1968, 0.6554], ["Be", 0.1406, 0.6483, 0.8481], ["Be", 0.2979, 0.5981, 0.7133], ["O", 0.5398, 0.8413, 0.8424], ["O", 0.5256, 0.4826, 0.9553], ["O", 0.832, 0.2062, 0.8413], ["O", 0.433, 0.1972, 0.7508], ["O", 0.8759, 0.2169, 0.7437], ["Y", 0.1081, 0.3079, 0.737], ["Be", 0.2684, 0.8598, 0.8135], ["O", 0.155, 0.3011, 0.9591], ["Be", 0.2612, 0.4895, 0.6614], ["Y", 0.1177, 0.6401, 0.9297], ["O", 0.1475, 0.1745, 0.8453], ["O", 0.0854, 0.3389, 0.7876], ["O", 0.2637, 0.5464, 0.7443], ["Be", 0.8487, 0.845, 0.8081], ["Be", 0.5473, 0.1718, 0.6665], ["O", 0.1261, 0.716, 0.7436], ["O", 0.1484, 0.8422, 0.9575], ["O", 0.6924, 0.249, 0.783], ["O", 0.9291, 0.819, 0.8552], ["O", 0.0177, 0.4492, 0.7151], ["O", 0.83, 0.1476, 0.9605], ["Y", 0.8577, 0.3902, 0.6781], ["O", 0.6977, 0.5931, 0.7578], ["O", 0.5742, 0.025, 0.9035], ["Y", 0.4896, 0.8543, 0.6738], ["O", 0.2224, 0.552, 0.8516], ["Be", 0.9961, 0.8228, 0.9483], ["O", 0.0416, 0.6329, 0.876], ["Be", 0.0375, 0.5976, 0.7205], ["O", 0.295, 0.6391, 0.6479], ["O", 0.6965, 0.7154, 0.811], ["O", 0.6091, 0.551, 0.6955], ["Be", 0.361, 0.5058, 0.7613], ["O", 0.4317, 0.6449, 0.8973], ["Be", 0.2132, 0.1734, 0.8803], ["O", 0.5188, 0.5352, 0.6487], ["Y", 0.8499, 0.1659, 0.7944], ["O", 0.3918, 0.5641, 0.7919], ["O", 0.0864, 0.1719, 0.6978], ["Y", 0.3197, 0.449, 0.9313], ["Be", 0.3315, 0.9189, 0.7725], ["O", 0.5452, 0.266, 0.9197], ["Y", 0.1279, 0.5653, 0.7825], ["O", 0.217, 0.0204, 0.7063], ["O", 0.1451, 0.1268, 0.752], ["O", 0.3396, 0.5196, 0.6908], ["Y", 0.5163, 0.3241, 0.8769], ["O", 0.7575, 0.3791, 0.8626], ["Y", 0.5829, 0.6788, 0.8617], ["Be", 0.715, 0.242, 0.8468], ["Be", 0.2784, 0.5717, 0.8833], ["Be", 0.3653, 0.0788, 0.7255], ["O", 0.0726, 0.0633, 0.8962], ["O", 0.1802, 0.3386, 0.6499], ["Be", 0.4718, 0.5212, 0.6811], ["O", 0.4793, 0.4566, 0.8453], ["O", 0.7357, 0.3283, 0.72], ["Y", 0.9077, 0.0496, 0.8645], ["Y", 0.8549, 0.59, 0.8446], ["O", 0.1657, 0.4911, 0.9066], ["Be", 0.1438, 0.1842, 0.6645], ["Be", 0.2685, 0.8016, 0.7282], ["Y", 0.0087, 0.8232, 0.6761], ["O", 0.8578, 0.6539, 0.9613], ["O", 0.031, 0.5864, 0.8213], ["Be", 0.6673, 0.5925, 0.6641], ["O", 0.9075, 0.4787, 0.7639], ["Y", 0.4936, 0.8323, 0.9309], ["O", 0.4994, 0.0299, 0.6506], ["Be", 0.7808, 0.4107, 0.7844], ["Y", 0.7213, 0.2089, 0.9296], ["Y", 0.4982, 0.2292, 0.8018], ["Y", 0.6358, 0.1037, 0.7399], ["Be", 0.846, 0.7748, 0.8859], ["O", 0.2381, 0.8226, 0.8447], ["O", 0.6556, 0.3154, 0.653], ["O", 0.8731, 0.4377, 0.9194], ["O", 0.32, 0.088, 0.8809], ["Y", 0.1215, 0.8765, 0.8807], ["O", 0.6469, 0.9821, 0.7038], ["Y", 0.9618, 0.3957, 0.88], ["O", 0.6421, 0.7995, 0.9575], ["O", 0.6521, 0.9838, 0.7753], ["Y", 0.4514, 0.9565, 0.8654], ["O", 0.2936, 0.8392, 0.9069], ["Be", 0.6849, 0.5909, 0.7915], ["O", 0.3045, 0.7342, 0.7033], ["O", 0.9721, 0.946, 0.9608], ["Y", 0.1184, 0.0585, 0.801], ["O", 0.5015, 0.0046, 0.959], ["O", 0.5513, 0.1626, 0.8423], ["O", 0.2833, 0.1631, 0.6542], ["O", 0.0069, 0.0188, 0.6519], ["O", 0.3198, 0.7921, 0.7902], ["O", 0.3702, 0.3898, 0.7446], ["O", 0.9448, 0.904, 0.7143], ["O", 0.8146, 0.6707, 0.6512], ["Y", 0.9896, 0.1242, 0.9353], ["O", 0.943, 0.6358, 0.703], ["Y", 0.8459, 0.0278, 0.6835], ["Be", 0.3143, 0.2425, 0.7599], ["O", 0.3173, 0.6554, 0.9565], ["Be", 0.0979, 0.0541, 0.7194], ["O", 0.0242, 0.531, 0.6492], ["O", 0.7127, 0.6041, 0.8849], ["O", 0.3765, 0.9493, 0.7403], ["O", 0.9606, 0.8331, 0.7892], ["O", 0.3193, 0.259, 0.7951], ["Be", 0.8482, 0.4814, 0.9514], ["Be", 0.1663, 0.664, 0.6537], ["Be", 0.3186, 0.111, 0.6819], ["O", 0.7572, 0.8518, 0.8908], ["Y", 0.2766, 0.3949, 0.8261], ["O", 0.2975, 0.9964, 0.7971], ["O", 0.7074, 0.4715, 0.8043], ["O", 0.9908, 0.5126, 0.9655], ["O", 0.466, 0.1587, 0.6952], ["O", 0.317, 0.32, 0.8956], ["Be", 0.5352, 0.3307, 0.9503], ["O", 0.3837, 0.2044, 0.9625], ["O", 0.6924, 0.3617, 0.9636], ["Y", 0.5315, 0.7915, 0.7978], ["Y", 0.3647, 0.0502, 0.9305], ["Y", 0.5825, 0.4083, 0.7297], ["O", 0.9484, 0.7859, 0.9141], ["O", 0.8945, 0.1891, 0.8999], ["O", 0.6728, 0.8592, 0.6532]]}, "definitions": "The barrier for holes is the channel's valence edge less the insulator's, and that for electrons is the insulator's conduction edge less the channel's. By our own rule, the glass's valence edge passes over one filled level for every 20 anions, which in oxides usually puts it 0.2 to 0.7 eV under the highest, and with nitrogen can put it further. Its conduction edge passes over up to as many empty levels that are spread over fewer than ten atoms.", "run_times": ["r²SCAN and HSE06 on the channel's crystal (4 atoms): 11 s on 16 vCPUs (Intel Xeon).", "melt, quench and vibrations of the glass with PET-MAD, 6 runs (117 atoms): 1,626 to 2,444 s each on 4 vCPUs (AMD EPYC).", "r²SCAN relaxation of the glass in the DFT code, 6 runs (117 atoms): 111 to 686 s each on 16 vCPUs (AMD EPYC, Intel Xeon).", "levels of the glass in the DFT code, once with HSE06 and twice with dielectric-dependent PBE0, 6 runs (117 atoms): 167 to 436 s each on 16 vCPUs (AMD EPYC, Intel Xeon).", "melt and quench of the insulator on the channel with PET-MAD, 10 runs (303 atoms): 709 to 1,813 s each on 16 vCPUs (AMD EPYC, Intel Xeon).", "r²SCAN relaxation of the stack in the DFT code, 10 runs (393 atoms): 286 to 1,005 s each on 16 vCPUs (AMD EPYC, Intel Xeon)."]}